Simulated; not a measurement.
{"formula": "Rb2CuCl2F2", "space_group": "Immm", "property": "refractive index and optical absorption", "method": {"name": "r²SCAN by independent particles, moved to HSE06's gap, without excitons, local fields, phonons or spin–orbit coupling", "program": "dft", "known_error": "We have no test on magnets, and in our tests on 54 other crystals with direct gaps over 1.2 eV, it missed the refractive index measured below the gap by 3% on average."}, "notes": ["The onsets share the error of HSE06's gap. In our tests on 44 magnetic insulators of 3d metals, HSE06 missed the measured gap, mostly an edge of absorption, by 0.7 eV on average, and was usually too wide.", "The remaining notes are on the crystal's structure and ground state.", "r²SCAN can choose the wrong magnetic order, or give one to a crystal that really has none."], "caution": "Some of these results are doubtful; see the notes after them.", "structure": {"cell": {"a": 4.047, "b": 5.014, "c": 15.032}, "sites": [["Rb", "4i", 0, 0, 0.3765], ["Cu", "2a", 0, 0, 0], ["Cl", "4i", 0, 0, 0.1506], ["F", "2b", 0, 0.5, 0.5], ["F", "2d", 0.5, 0, 0.5]], "relaxed_in": "r²SCAN", "starting_structure": "a calculated one from the Alexandria database"}, "values": {"refractive_index_at_long_wavelengths": 1.62, "electronic_permittivity": 2.61, "refractive_index_at_589_nm": 1.64, "refractive_index_at_589_nm_by_polarisation": {"along a": 1.7, "along b": 1.55, "along c": 1.68}, "birefringence_at_long_wavelengths": 0.12, "birefringence_at_589_nm": 0.149, "abbe_number": 29, "onset_of_direct_absorption_at_1_per_μm_eV": 3.69, "onset_above_band_gap_eV": 0.11, "onset_of_direct_absorption_at_10_per_μm_eV": 4.51, "direct_absorption_at_589_nm_per_μm": 0, "efficiency_of_an_ideal_solar_cell_0.5_μm_thick_by_direct_absorption_percent": 0.5}, "ground_state": {"method": "r²SCAN", "program": "dft", "energy_above_hull_meV_per_atom": 50, "magnetic_order": "antiferromagnetic", "kind_of_order_is_decided_in_this_method": false}, "notes_on_the_results": {"notes": ["Every transition is moved up by 2.72 eV, which makes the least direct gap 3.69 eV, as in HSE06. The band gap in HSE06 is 3.59 eV, and without phonons nothing is absorbed between the two.", "The transition across r²SCAN's least direct gap is forbidden or nearly so: its Kane energy 2|p|²/m is under 0.01 eV. No transition at that point up to 3.0 eV higher has a mean Kane energy of 1 eV.", "Some polarisation reaches 1 per μm at 3.69 eV, and each has done so by 4.57 eV. But they don't all reach it at once until 5.16 eV. By axis, it is first reached at 3.69 eV along a, 3.70 eV along b and 4.56 eV along c.", "Up to 11 eV, the mean ε₂, smoothed by 0.1 eV, has peaks of 2.2 at 4.7 eV, 0.79 at 5.3 eV, 2.7 at 6.4 eV and 0.12 at 7.6 eV.", "The shift exceeds the gap that it corrects, so the strength of the absorption near the edge is uncertain. Where that absorption is strong, the index is uncertain too, even at long wavelengths. In a magnet one shift for all transitions is crude, and those within an ion's own shell, which colour many such crystals, are missing.", "The order of its spins splits polarisations that the given structure makes alike, so the spread of the onsets is unsure, and the birefringence may owe something to that order.", "The remaining notes are on the crystal's structure and ground state.", "The crystal's relaxation began in space group I4/mmm with 7 atoms in the primitive cell, and didn't keep that symmetry.", "Against the structure on which the magnetic orders were first compared, the lowest one's relaxation strains the crystal by up to 11.3%.", "The magnetic order is in doubt, since the runs that ranked the orders may have filled the orbitals differently.", "Without a U, the gap in r²SCAN of a compound with moments on an open d shell can be several times too narrow."]}, "run_times": {"this_property": ["HSE06 single point with band energies (14 atoms, 30 k-points, bands at 4 k-points, spin-polarised): 29 s on 16 vCPUs (AMD EPYC).", "r²SCAN single point with independent-particle optics (14 atoms, 288 k-points, 123 bands, k·p interpolation between the k-points, spin-polarised): 89 s on 16 vCPUs (Intel Xeon).", "r²SCAN single point with independent-particle optics (14 atoms, 288 k-points, 1 k-point for the optics, 21 empty bands, spin-polarised): 85 s on 16 vCPUs (Intel Xeon).", "Together these used 54 vCPU-minutes."]}}